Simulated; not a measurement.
{"formula": "Ag4Te3S8", "space_group": "R-3m", "property": "orbital make-up of the electronic states", "method": {"name": "r²SCAN, with Löwdin's projections of the states", "program": "our DFT code", "known_error": "In our tests on 61 crystals, our DFT code and VASP agreed within 0.05 eV on a centre and 1 point on a share nine times in ten, but another choice of orbitals often changes a share by 10 to 60% of itself, and typically moves a centre by 0.1 eV, or by 0.3 for an early metal's d and 0.7 for a metal's p."}, "notes": ["Our DFT code projects the states on free atoms' orbitals, made orthogonal by Löwdin's method, and our own script averages over energy, so counts and shares are approximate.", "A shell's centre is the mean energy of the middle 80% of its filled states, over all its element's atoms, and its marks are the means around their 10% and 90% points. Its count includes its share of the bonds, so a formally empty shell has one too.", "Energies are from the Fermi level, and states are counted down to −12 eV, or −17 for Te 5s, Te 5p and S 3p. A shell may have gaps between its marks, so its centre is a mean and needn't be a level. Weight in a distant band can pull a mark far out, and the centre too.", "Densities of states are of both spins, and are converged to about 5%, except beside narrow peaks and in dips. Those at the Fermi level are averaged over about 0.1 eV, so beside a steep edge they take in its tail.", "The rest of the states lies in shells that aren't named, such as most elements' outer s, or in no orbital, as between the atoms. Most metals' empty p shells aren't projected on, so their neighbours' counts and shares take in part of that weight.", "These states are calculated without spin–orbit coupling, which would split Te 5p.", "The remaining notes are on the crystal's structure and ground state.", "r²SCAN puts Cu's and Ag's filled d levels too high, so such a compound's gap is typically 0.6 to 1.1 eV too narrow, and can close."], "values": {"filled_shells": {"Ag 4d": {"electrons_per_atom": 9.8, "centre_eV": -3.79, "lower_mark_eV": -5.2, "upper_mark_eV": -2.2}, "Te 5s": {"electrons_per_atom": 2.0, "centre_eV": -12.02, "lower_mark_eV": -15.8, "upper_mark_eV": -2.9}, "Te 5p": {"electrons_per_atom": 3.0, "centre_eV": null, "lower_mark_eV": null, "upper_mark_eV": -3.2}, "S 3p": {"electrons_per_atom": 4.7, "centre_eV": -3.5, "lower_mark_eV": -6.3, "upper_mark_eV": -1.0}}, "states_at_the_fermi_level_per_eV_per_atom": 0.13, "mean_states_per_eV_per_atom_in_ranges_from_the_fermi_level": {"−1.5 to 0 eV": 0.45, "−0.3 to 0 eV": 0.21, "0 to 0.3 eV": 0.097, "0 to 1.5 eV": 0.32}, "shares_at_the_fermi_level_percent": {"S 3p": 58, "Ag 4d": 24, "Te 5p": 12, "the rest": 5}, "states_at_the_fermi_level_per_eV_per_atom_of_its_element": {"Ag 4d": 0.12, "Te 5s": 0.001, "Te 5p": 0.081, "S 3p": 0.15}}, "structure": {"cell": {"a": 7.766, "c": 20.049}, "sites": [["Ag", "3a", 0, 0, 0], ["Ag", "3b", 0, 0, 0.5], ["Ag", "6c", 0, 0, 0.3644], ["Te", "9d", 0.5, 0, 0.5], ["S", "6c", 0, 0, 0.2425], ["S", "18h", 0.1569, 0.8431, 0.0881]], "relaxed_in": "r²SCAN", "starting_structure": "a calculated one from the Alexandria database"}, "ground_state": {"method": "r²SCAN", "program": "our DFT code", "energy_above_hull_meV_per_atom": 117, "magnetic_order": "none"}, "notes_on_the_results": {"notes": ["Part of Te 5p lies far down, among the s bands, which pull its lower mark down to −12.3 eV, and can pull its centre too, which comes out at −5.98 eV, so neither is given as a value.", "Within 1.5 eV of the Fermi level the density of states, per eV and atom and averaged over about 0.1 eV, is highest (0.84) at −1.10 eV. It stays above half of that from −1.48 to −0.73 eV. Within 1.5 eV of the Fermi level it is lowest (0.083) at +0.10 eV."]}, "run_times": {"this_property": ["Our DFT code, r²SCAN single point with density of states (15 atoms, 6×6×6 k-mesh, 11×11×11 k-mesh for the density of states): 31 s on 16 vCPUs (AMD EPYC)."]}}